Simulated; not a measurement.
{"formula": "Yb2SI2", "space_group": "R-3m", "property": "relaxed structure and formation energy", "method": {"name": "r²SCAN+rVV10", "program": "our DFT code", "known_error": "On layered crystals in our tests, it missed measured formation enthalpies by 0.08 eV per atom and volumes by 1.9% on average. Its competing phases and elements may have used any of our builds. Put on one zero, their energies agreed within 0.13 meV per atom in nine of ten, but about one magnetic run in fifty ended in another state."}, "notes": ["The hull is built from a list of measured and predicted phases of these elements, in the same method. Most of those were relaxed by a learned potential and then loosely by DFT, which in a few left the potential's cell as it was.", "The formation energy is relative to fcc Yb, orthorhombic S₈ and solid I₂.", "Our list of phases has no other structure of this formula, so none was compared.", "r²SCAN binds trivalent Yb too weakly, by about 0.6 eV for each Yb atom beyond its usual error, and divalent YbCl₂ by 0.4, in our tests against measurement.", "With spin–orbit coupling a gap in r²SCAN+rVV10 is usually too narrow, so it needn't be nearer the real one than the gap without."], "caution": "Some of these results are doubtful; see the notes after them.", "structure": {"cell": {"a": 4.136, "c": 30.989}, "sites": [["Yb", "6c", 0, 0, 0.3823], ["S", "3a", 0, 0, 0], ["I", "6c", 0, 0, 0.2224]], "relaxed_in": "r²SCAN+rVV10", "before_relaxation": {"source": "a calculated one from the Alexandria database", "space_group": "R-3m", "cell": {"a": 4.238, "c": 33.519}, "sites": [["Yb", "6c", 0, 0, 0.3801], ["S", "3a", 0, 0, 0], ["I", "6c", 0, 0, 0.2303]]}}, "values": {"formation_energy_eV_per_atom": -2.006, "energy_above_hull_meV_per_atom": 44, "cohesive_energy_eV_per_atom": 4.1, "band_gap_eV": 0.12, "gap_is_direct": false, "least_direct_gap_eV": 0.19, "density_g_per_cm3": 6.86, "volume_Å3_per_atom": 30.61, "magnetic_order": "none", "formation_energy_with_spin_orbit_eV_per_atom": -1.97, "band_gap_with_spin_orbit_eV": 0.0, "states_at_fermi_level_with_spin_orbit_per_eV_per_atom": null, "dimensions_of_bonding": 2, "is_polar": false, "nearest_neighbours_Å": {"Yb–S": 2.83, "Yb–I": 3.06}, "neighbours": {"Yb": "3 S at 2.83 Å and 3 I at 3.06 Å [YbS₃I₃ octahedron, angles 85 to 94°]", "S": "6 Yb at 2.83 Å", "I": "3 Yb at 3.06 Å"}, "shortest_distances_of_other_pairs_Å": {"Yb–Yb": 3.86}, "lowest_mixture_of_other_formulas": [{"formula": "YbI2", "space_group": "P-3m1", "share_of_atoms": 0.6, "formation_energy_eV_per_atom": -1.744, "structure_is_from": "the Materials Project"}, {"formula": "YbS", "space_group": "Fm-3m", "share_of_atoms": 0.4, "formation_energy_eV_per_atom": -2.508, "structure_is_from": "the Materials Project"}], "energy_above_that_mixture_meV_per_atom": 44}, "notes_on_the_results": {"notes": ["DFT reaches this structure both by itself and after a learned potential has taken the relaxation's first steps. No distortion of lower symmetry was looked for, except any that an order of spins or orbitals brings, so the crystal may be unstable against one.", "The values with spin–orbit coupling rest on a further run, with no atom moved. All the others leave it out. In our tests on six compounds, our DFT code and VASP differed by 0.01 eV per atom on average in the coupling's effect on the formation energy. The states vary steeply with energy near the Fermi level, so their average can be far from the density at that level itself.", "With a gap as narrow as this crystal's, r²SCAN+rVV10 can put the wrong valley lowest, as it does in Ge.", "Through its 3 S and 3 I, Yb shares edges with 9 Yb, and corners with 3 Yb (Yb–S–Yb 180°).", "The strongest bonds, judged by their lengths, form layers, and the shortest contact between those is I–I at 4.20 Å.", "No moments survive from a start with parallel spins.", "The band gap is indirect, from Γ to the zone-boundary point k = (0.5, 0, 0.5). The least direct gap lies at the zone-boundary point k = (0.5, 0, 0.5). r²SCAN puts ytterbium's filled 4f states too high, so the real gap may be much wider than r²SCAN's. Here k is in the reciprocal axes of the conventional cell.", "With spin–orbit coupling it has no gap, as the valence and conduction bands overlap by at least 0.04 eV."]}, "run_times": {"relaxation_and_ground_state": ["The learned potential PET-MAD, first guess at the structure, which DFT may not use (5 atoms): 12 s on 4 vCPUs (Intel Xeon).", "Our DFT code, r²SCAN+rVV10 single point, 6 runs (5 atoms): from 6 s (100 k-points, light settings) to 20 s (392 k-points) on 4 vCPUs (Intel Xeon), summing to 66 s.", "Our DFT code, r²SCAN+rVV10 relaxation, 3 runs (5 atoms): from 11 s (100 k-points, 4 steps) to 24 s (121 k-points, 6 steps) on 4 vCPUs (Intel Xeon), summing to 53 s.", "Our DFT code, r²SCAN+rVV10 relaxation (5 atoms, 338 k-points, 3 steps): 8 s on 16 vCPUs (Intel Xeon).", "Our DFT code, r²SCAN+rVV10 single point (5 atoms, 100 k-points, spin-polarised, light settings): 12 s on 4 vCPUs (Intel Xeon).", "Our DFT code, r²SCAN+rVV10 single point with band energies, 2 runs (5 atoms, 169 k-points): 7 s (bands at 8 k-points) and 13 s (bands at 89 k-points) on 4 vCPUs (Intel Xeon).", "Our DFT code, r²SCAN+rVV10+SOC single point with band energies (5 atoms, 100 k-points, bands at 8 k-points): 15 s on 4 vCPUs (Intel Xeon).", "Our DFT code, r²SCAN+rVV10+SOC single point with density of states (5 atoms, 121 k-points, 968-point k-mesh for the density of states): 21 s on 16 vCPUs (Intel Xeon).", "Together these used 20 vCPU-minutes."]}}